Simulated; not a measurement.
{"formula": "K2CeErSe4", "space_group": "P2/m", "property": "relaxed structure and formation energy", "method": {"name": "r²SCAN+rVV10", "program": "our DFT code"}, "notes": ["A learned potential took the relaxation's first steps, and DFT finished it. No distortion of lower symmetry was looked for, except any that an order of spins or orbitals brings, so the crystal may be unstable against one.", "The hull is built from a list of measured and predicted phases of these elements, in the same method. Most of those were relaxed by a learned potential and then loosely by DFT, which in a few left the potential's cell as it was.", "A label such as K1 counts that element's sites, in the structure's order.", "The formation energy is relative to bcc K, fcc Ce, hcp Er (taken without spin, though weak 5d moments would lower that metal by about 20 meV per atom in r²SCAN with 4f frozen) and trigonal Se.", "Our list of phases has no other structure of this formula, so none was compared.", "Er is calculated as trivalent, with its 4f electrons held in the core, so their moment and levels are left out. Its PAW file is pslibrary's, regenerated with an added f projector that was set by agreement with VASP.", "Holding 4f in the core leaves false steps in formation energy from one lanthanide to the next. The energy above the hull mostly cancels these steps. r²SCAN leaves the 4f electron of trivalent Ce at the Fermi level, which can make an insulator a metal. A partly filled 4f shell has several states in r²SCAN, and a calculation can end in one that is up to 0.1 eV per atom above the lowest. A frozen 4f shell overstates the lanthanides' contraction. In our r²SCAN tests against measured cells, insulators' volumes were typically 2% too large with Pr or Nd and 1 to 2% too small with Dy to Tm, against 0.5% too large with Y, La or Lu.", "r²SCAN+rVV10 can choose the wrong magnetic order, or give one to a crystal that really has none.", "The moment on Ce is the spin alone, without the orbital moment, which opposes the spin and is usually larger."], "caution": "Some of these results are doubtful; see the notes after them.", "structure": {"cell": {"a": 7.366, "b": 4.246, "c": 7.933, "beta": 107.95}, "sites": [["K", "1a", 0, 0, 0], ["K", "1e", 0.5, 0.5, 0], ["Ce", "1f", 0, 0.5, 0.5], ["Er", "1g", 0.5, 0, 0.5], ["Se", "2m", 0.2488, 0, 0.7119], ["Se", "2n", 0.2747, 0.5, 0.2929]], "relaxed_in": "r²SCAN+rVV10", "before_relaxation": {"source": "a calculated one from the Alexandria database", "space_group": "P2/m", "cell": {"a": 7.422, "b": 4.283, "c": 8.064, "beta": 107.82}, "sites": [["K", "1a", 0, 0, 0], ["K", "1e", 0.5, 0.5, 0], ["Ce", "1f", 0, 0.5, 0.5], ["Er", "1g", 0.5, 0, 0.5], ["Se", "2m", 0.2458, 0, 0.7082], ["Se", "2n", 0.2742, 0.5, 0.2954]]}}, "values": {"formation_energy_eV_per_atom": -2.029, "energy_above_hull_meV_per_atom": 10, "band_gap_eV": 0.85, "gap_is_direct": true, "least_direct_gap_eV": 0.85, "density_g_per_cm3": 4.94, "volume_Å3_per_atom": 29.5, "magnetic_order_without_the_4f_moments_of_Er": "ferromagnetic", "kind_of_order_is_decided_in_this_method": false, "net_moment_without_the_4f_moments_of_Er_μB_per_formula_unit": 1.0, "dimensions_of_bonding": 3, "is_polar": false, "nearest_neighbours_Å": {"Er–Se": 2.86, "Ce–Se": 2.96, "K–Se": 3.24}, "neighbours": {"K1": "6 Se (4 at 3.33 and 2 at 3.34 Å) [KSe₆ octahedron, angles 79 to 101°]", "K2": "6 Se (2 at 3.24 and 4 at 3.25 Å) [KSe₆ octahedron, angles 79 to 101°]", "Ce": "6 Se (4 at 2.96 and 2 at 2.97 Å) [CeSe₆ octahedron, angles 85 to 95°]", "Er": "6 Se (2 at 2.86 and 4 at 2.88 Å) [ErSe₆ octahedron, angles 85 to 95°]", "Se1": "1 Er at 2.86 Å, 2 Ce at 2.96 Å and 3 K (2 at 3.25 and 1 at 3.34 Å)", "Se2": "2 Er at 2.88 Å, 1 Ce at 2.97 Å and 3 K (1 at 3.24 and 2 at 3.33 Å)"}, "lowest_mixture_of_other_formulas": [{"formula": "KCeSe2", "space_group": "R-3m", "share_of_atoms": 0.5, "formation_energy_eV_per_atom": -2.028, "structure_is_by_analogy": true}, {"formula": "KErSe2", "space_group": "R-3m", "share_of_atoms": 0.5, "formation_energy_eV_per_atom": -2.05, "structure_is_by_analogy": true}], "energy_above_that_mixture_meV_per_atom": 10}, "notes_on_the_results": {"notes": ["Another state ties with parallel spins, which are shown by convention.", "Through its 6 Se, Ce shares edges with 2 Ce and 4 Er. Through its 6 Se, Er shares edges with 4 Ce and 2 Er. That count leaves out K.", "The magnetic order is undecided, since the lowest states are too close to rank with confidence.", "The gap depends on the order: in r²SCAN+rVV10 and on the same k-points, another state, with opposed spins and no net moment, has a gap that is 0.08 eV wider.", "The band gap is direct, at the zone-boundary point k = (0.5, 0.5, −0.5). Both edges of the gap belong to the majority spin. The valence bands are as high at the zone-boundary point k = (0, 0.5, 0), to within 0.01 eV. Here k is in the reciprocal axes of the conventional cell.", "Beside the open 4f shell of trivalent Ce, the gap in r²SCAN+rVV10 usually opens at the 4f levels, and one of this size was typically a third of HSE06's in our tests."], "on_the_method": {"known_error": "On compounds with a large volume per atom in our tests, it missed measured formation enthalpies by 0.06 eV per atom and volumes by 1.7% on average. Its competing phases and elements may have used any of our builds. Put on one zero, their energies agreed within 0.13 meV per atom in nine of ten, but about one magnetic run in fifty ended in another state."}}, "run_times": {"relaxation_and_ground_state": ["The learned potential PET-OMat, first guess at the structure, which DFT may not use (8 atoms): 7 s on 4 vCPUs (AMD EPYC).", "Our DFT code, r²SCAN+rVV10 single point, 6 runs (8 atoms, spin-polarised): from 15 s (54 k-points, light settings) to 26 s (36 k-points) on 4 vCPUs (AMD EPYC), summing to 1.8 min.", "Our DFT code, r²SCAN+rVV10 single point, 11 runs (spin-polarised): from 9 s (16 atoms, 30 k-points, light settings) to 29 s (16 atoms, 90 k-points) on 16 vCPUs (AMD EPYC), summing to 2.8 min.", "Our DFT code, r²SCAN+rVV10 relaxation (8 atoms, 80 k-points, spin-polarised, 6 steps): 45 s on 16 vCPUs (AMD EPYC).", "Our DFT code, r²SCAN+rVV10 single point (8 atoms, 54 k-points, light settings): 5 s on 4 vCPUs (AMD EPYC).", "Our DFT code, r²SCAN+rVV10 single point with band energies, 2 runs (8 atoms, 180 k-points, spin-polarised): 23 s (bands at 29 k-points) and 30 s (bands at 168 k-points) on 16 vCPUs (AMD EPYC).", "Together these used 79 vCPU-minutes."]}}